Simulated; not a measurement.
{"formula": "Al(C4O4)(OH)·3H2O", "space_group": "P-1", "property": "refractive index and optical absorption", "method": {"name": "r²SCAN+rVV10 by independent particles, moved to HSE06's gap, without excitons, local fields, phonons or spin–orbit coupling", "program": "dft", "known_error": "In our tests on three crystals of molecules or rare-gas atoms the refractive index was 6 to 9% too high, partly because their relaxed cells are denser than the measured ones."}, "notes": ["Local fields, which are strong in a molecule or a molecular ion, would lower the index most along its bonds, and can halve the birefringence, though they hardly changed a carbonate's.", "The onsets rest on HSE06's gap, which is too narrow in such crystals, and leave out excitons, which lower a real edge and so take back much of that error, or reverse it. In our two tests, that gap lay 0.3 and 0.4 eV above the measured edge of absorption.", "Coordinates of k are in the reciprocal axes of the conventional cell.", "The remaining notes are on the crystal's structure and ground state.", "In a crystal of molecules, the gap in r²SCAN+rVV10 was typically 35 to 45% narrower than by G₀W₀ in our tests."], "values": {"refractive_index_at_long_wavelengths": 1.7, "electronic_permittivity": 2.89, "refractive_index_at_589_nm": 1.75, "refractive_index_at_589_nm_by_polarisation": {"at 28° from a": 1.47, "at 52° from b": 1.86, "at 18° from c": 1.88}, "birefringence_at_long_wavelengths": 0.353, "birefringence_at_589_nm": 0.405, "abbe_number": 20, "onset_of_direct_absorption_at_1_per_μm_eV": 4.48, "onset_above_band_gap_eV": 0.03, "onset_of_direct_absorption_at_10_per_μm_eV": 4.55, "direct_absorption_at_589_nm_per_μm": 0, "efficiency_of_an_ideal_solar_cell_0.5_μm_thick_by_direct_absorption_percent": 0.0}, "structure": {"cell": {"a": 7.164, "b": 7.255, "c": 8.034, "alpha": 96.39, "beta": 105.43, "gamma": 112.6}, "sites": [["Al", "2i", 0.1923, 0.1885, 0.1034], ["H", "2i", 0.1599, 0.9138, 0.8555], ["H", "2i", 0.2318, 0.4571, 0.3648], ["H", "2i", 0.2793, 0.8298, 0.0849], ["H", "2i", 0.2895, 0.5689, 0.2057], ["H", "2i", 0.4017, 0.644, 0.7438], ["H", "2i", 0.4576, 0.7242, 0.9558], ["H", "2i", 0.4905, 0.1121, 0.7775], ["C", "2i", 0.0712, 0.2532, 0.7547], ["C", "2i", 0.0792, 0.3287, 0.5951], ["C", "2i", 0.1212, 0.9307, 0.3482], ["C", "2i", 0.1223, 0.8546, 0.5101], ["O", "2i", 0.1104, 0.9267, 0.9572], ["O", "2i", 0.195, 0.3216, 0.9139], ["O", "2i", 0.2122, 0.4794, 0.5637], ["O", "2i", 0.2344, 0.0972, 0.3183], ["O", "2i", 0.2369, 0.9222, 0.6689], ["O", "2i", 0.2372, 0.4364, 0.2424], ["O", "2i", 0.3799, 0.773, 0.136], ["O", "2i", 0.4851, 0.2613, 0.1435]], "relaxed_in": "r²SCAN+rVV10", "starting_structure": "a calculated one from the Materials Cloud three-dimensional crystals database, as copied in the data set Massive Atomic Diversity"}, "ground_state": {"method": "r²SCAN+rVV10", "program": "dft", "energy_above_hull_meV_per_atom": 132, "magnetic_order": "none"}, "notes_on_the_results": {"notes": ["Every transition is moved up by 1.02 eV, which makes the least direct gap 4.47 eV, as in HSE06. The band gap in HSE06 is 4.45 eV, and without phonons nothing is absorbed between the two.", "The transition across r²SCAN+rVV10's least direct gap, at a point near k = (−0.32, 0.1, 0.46), is forbidden or nearly so: its Kane energy 2|p|²/m is under 0.01 eV. The first transition at that point whose mean Kane energy is 1 eV or more lies 0.41 eV higher. But absorption is strong just above that gap, so the transition across the least direct gap doesn't describe the edge.", "Some polarisation reaches 1 per μm at 4.47 eV, and at 4.91 eV all of them do, a spread of 0.43 eV. The first polarisation lies nearly perpendicular to the ab plane and the last at 23° from a, 89° apart.", "Up to 11 eV, the mean ε₂, smoothed by 0.1 eV, has peaks of 7.3 at 4.9 eV, 5.2 at 5.4 eV and 1.9 at 8.2 eV."]}, "run_times": {"this_property": ["HSE06 single point with band energies (40 atoms, 18 k-points, bands at 10 k-points): 23 s on 16 vCPUs (AMD EPYC).", "r²SCAN+rVV10 single point with independent-particle optics (40 atoms, 48 k-points, 166 bands, k·p interpolation between the k-points): 20 s on 16 vCPUs (AMD EPYC).", "r²SCAN+rVV10 single point with independent-particle optics (40 atoms, 48 k-points, 1 k-point for the optics, 55 empty bands): 19 s on 16 vCPUs (AMD EPYC).", "Together these used 17 vCPU-minutes."]}}